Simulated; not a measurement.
{"formula": "Ba2SnVO6", "space_group": "I4/mmm", "property": "electric field gradients and quadrupole couplings", "method": {"name": "r²SCAN+U (U = 1 eV on V)", "program": "dft", "known_error": "In our tests on 74 crystals, none a known magnet or with a U, 83 quadrupole couplings lay typically 10% from the measured ones, but small ones can be far off, and in four salts with nearly degenerate d orbitals Fe's Mössbauer splittings were mostly 1.6 to 3 times too large."}, "notes": ["The gradients are for atoms at rest. Vzz is the tensor's principal value of largest size. A coupling is the size of eQVzz/h, for the isotope's tabulated quadrupole moment Q (Stone, IAEA, INDC(NDS)-0833, 2021). A site's number counts its element's sites in the structure's order.", "Spin–orbit coupling is left out, which can move the gradients at and beside Sn. In our tests it moved some heavy elements' by next to nothing, and Bi's in Bi₂Se₃ by over half.", "The gradients are those of the magnetic state, whose order, uneven filling of the orbitals or slight distortion can give a site a gradient or an asymmetry that the structure's symmetry forbids. Where it makes a site's atoms differ, the largest is given. An NQR line leaves out the hyperfine field of that order, which would split it.", "The remaining notes are on the crystal's structure and ground state.", "r²SCAN+U can choose the wrong magnetic order, or give one to a crystal that really has none.", "A U can give moments to a compound with one d electron that really has none, as it does the metal SrVO₃, and VO₂, whose ions really pair."], "caution": "The crystal's structure or ground state is in some doubt; see the notes after the results.", "structure": {"cell": {"a": 5.768, "c": 7.969}, "sites": [["Ba", "4d", 0, 0.5, 0.25], ["Sn", "2a", 0, 0, 0], ["V", "2b", 0, 0, 0.5], ["O", "4e", 0, 0, 0.2656], ["O", "8h", 0.2523, 0.2523, 0]], "relaxed_in": "r²SCAN+U (U = 1 eV on V)", "starting_structure": "a calculated one from the Alexandria database"}, "values": {"sites": {"Ba": {"Vzz_1e21_V_per_m2": -3.43, "asymmetry": 0.0, "isotope": "137Ba", "quadrupole_coupling_size_MHz": 19.6, "highest_NQR_line_MHz": 9.78}, "Sn": {"Vzz_1e21_V_per_m2": 8.07, "asymmetry": 0.0}, "V": {"Vzz_1e21_V_per_m2": 3.28, "asymmetry": 0.0, "Vzz_axis": "along c (towards a neighbouring O)", "isotope": "51V", "quadrupole_coupling_size_MHz": 4.12, "highest_NQR_line_MHz": 0.882}, "O1": {"Vzz_1e21_V_per_m2": 5.96, "asymmetry": 0.0, "isotope": "17O", "quadrupole_coupling_size_MHz": 3.69, "highest_NQR_line_MHz": 1.11}, "O2": {"Vzz_1e21_V_per_m2": 9.38, "asymmetry": 0.22, "isotope": "17O", "quadrupole_coupling_size_MHz": 5.81, "highest_NQR_line_MHz": 1.73}}}, "ground_state": {"method": "r²SCAN+U", "program": "dft", "energy_above_hull_meV_per_atom": 86, "magnetic_order": "antiferromagnetic"}, "notes_on_the_results": {"notes": ["By Löwdin's projections, V's d orbitals hold 3.13 electrons, and dxy + dx²−y² − (dxz + dyz)/2 − dz² is +0.57, with z along the axis of Vzz. These counts move charge from anions to cations, so they compare only between sites with like neighbours, and to about 0.03 electron. A positive imbalance makes Vzz more positive, but uneven p orbitals, which aren't counted, often outweigh it.", "The remaining notes are on the crystal's structure and ground state.", "The electrons with a U may settle in several states, and this is the lowest that a search found in this cell."]}, "run_times": {"this_property": ["r²SCAN+U single point with electric field gradients (20 atoms, 192 k-points, spin-polarised): 40 s on 16 vCPUs (AMD EPYC).", "r²SCAN+U single point (20 atoms, 192 k-points, spin-polarised): 26 s on 16 vCPUs (AMD EPYC).", "Together these used 18 vCPU-minutes."]}}